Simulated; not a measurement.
{"formula": "CdTe", "space_group": "F-43m", "property": "point defect", "of": {"defect": "interstitial Cd"}, "method": {"name": "HSE06 supercell at one k-point, with the atoms relaxed from where r²SCAN+rVV10 left them after a search in PBEsol, and corrected for its size, with r²SCAN+rVV10's changes of energy in a larger supercell of 128 atoms", "program": "VASP 6.6.1, with our DFT code for the band gap and the permittivities, and pydefect 0.10.1 for the correction", "known_error": "This sort of defect wasn't checked systematically, but donors' levels deeper than 0.1 eV were 0.3 eV from measured ones on average, and anion vacancies' 0.5 eV; those tests had no larger supercell and no relaxation in the hybrid."}, "notes": ["Charges from +2 to 0 were calculated, in a supercell of 54 atoms whose images lie 13.8 Å apart. There, at one mean-value k-point, away from Γ, VASP relaxed eight defect structures with PBEsol, and then, with r²SCAN+rVV10, the best at each charge that the defect held. A relaxation stops, often at its first step in the second functional, once it is predicted to gain under 4 meV more in the first or 8 meV in the second, and that gain is counted. One that runs out of steps may have up to 50 meV left. The size correction (after Kumagai and Oba) uses a static permittivity of 10.5.", "Each charge's spin was chosen in PBEsol, at a k-point that splits degenerate levels, so a higher one may be the true one. Only the nearest neighbours are listed, so longer bonds may be left out.", "The remaining notes are on the crystal's structure and ground state.", "Without spin–orbit coupling, a narrow gap in r²SCAN+rVV10 of a compound of Sb, Te, Hg or Tl can be too wide as well as too narrow.", "With spin–orbit coupling a gap in r²SCAN+rVV10 is usually too narrow, so it needn't be nearer the real one than the gap without."], "caution": "Some of these results are doubtful; see the notes after them.", "structure": {"cell": {"a": 6.52}, "sites": [["Cd", "4a", 0, 0, 0], ["Te", "4c", 0.25, 0.25, 0.25]], "relaxed_in": "r²SCAN+rVV10", "starting_structure": "a measured one from the Crystallography Open Database"}, "values": {"host_band_gap_eV": 1.57, "stable_charges": [2, 1, 0], "further_charges_may_be_stable": true, "transition_levels": [{"charges": "+2/+1", "above_valence_band_eV": 1.39, "below_conduction_band_eV": 0.19}, {"charges": "+1/0", "above_valence_band_eV": 1.44, "below_conduction_band_eV": 0.14}], "capture_of_a_carrier": {"charge_before": 1, "captures": "hole", "zero_phonon_line_eV": 1.39, "relaxation_energy_eV": 0.64, "mean_phonon_energy_meV": null, "huang_rhys_factor": null, "classical_barrier_to_nonradiative_capture_eV": null, "emission_peak_if_radiative_eV": 0.74, "emission_width_at_300_K_eV": 0.43}}, "ground_state": {"method": "r²SCAN+rVV10", "program": "our DFT code", "energy_above_hull_meV_per_atom": 0, "magnetic_order": "none"}, "notes_on_the_results": {"notes": ["VASP then relaxed the perfect cell and three of the defect's structures in HSE06, on the same lattice but without dispersion forces. The perfect cell's atoms hardly moved. The valence-band top is the perfect cell's highest level, moved by r²SCAN's step from its k-point to the true top, and the gap of 1.6 eV is HSE06's by our DFT code. These values leave out spin–orbit coupling, which narrows the ground state's gap by 0.26 eV.", "With r²SCAN+rVV10, VASP also relaxed the states that are stable or nearly so in a larger supercell, of 128 atoms whose images lie 18.4 Å apart, and corrected them likewise. That changed their energies by −0.04 eV at +2, −0.02 eV at +1 and −0.04 eV at 0. HSE06 wasn't run in that cell, and its energies at those charges are given the same changes.", "As the Fermi level rises through the gap, the defect's charge goes from +2 to +1, then 0. (+2/+1) lies 1.39 eV above the valence-band top and 0.19 eV below the conduction-band bottom. (+1/0) lies 1.44 eV above the valence-band top and 0.14 eV below the conduction-band bottom. No negative state was found to be stable in the gap.", "Counting from the valence-band top, the study from r²SCAN+rVV10's energies, in the same gap, has (+2/+1) at 1.19 eV; (+1/0) at 1.30 eV.", "At a charge of +2, it has 4 Te at 2.85 Å and 6 Cd at 3.37 to 3.43 Å. At a charge of +1, with one unpaired electron and 44% of the atoms' spin on one Cd, it has 4 Cd at 3.00 Å and 6 Te at 3.20 to 3.36 Å. At a charge of 0, it has 4 Cd at 2.89 to 2.94 Å and 6 Te at 3.26 to 3.44 Å.", "The defect's own relaxation in HSE06 gained 0.01 eV at +2, 0.01 eV at +1 and 0.01 eV at 0.", "At a charge of +1 the defect can capture a hole from the valence-band top, which frees 1.39 eV. The atoms then rearrange, by 30.7 amu^½ Å in mass-weighted distance, and give 0.64 eV to phonons, so the emission peaks at 0.74 eV. Of that relaxation, 0.13 eV is the correction for the cell's size, mostly for the ions' polarisation beyond it. The motion and its forces are only those within the cell. An atom moves by 1.5 Å or more, so that distance is too long if a like site lies nearer. By the forces that set off that motion, the phonons' mean energy is 8 meV, and so the Huang–Rhys factor is 80. That makes the band 0.17 eV wide at half its height in the cold, and 0.43 eV at 300 K. The two states' parabolas cross 0.22 eV up, which is the classical barrier to capture without light. Any error in HSE06's gap passes into these energies. One pair of parabolas doesn't describe so long a move, so the phonons' energy, the Huang–Rhys factor and the barrier can't be trusted. In our one test, HSE06 put the emission of C in GaN 0.6 eV too low.", "No run was made at a negative charge, since the search stops where PBEsol shows no level of the defect's own for more electrons, so such a state isn't ruled out.", "The charge +1 is stable by only 0.03 eV, which is within this method's error, so it may not be stable at all."]}, "run_times": {"this_property": ["Our DFT code, r²SCAN single point, 2 runs (2 atoms): 2 s (5×5×5 k-mesh) and 3 s (8×8×8 k-mesh) on 4 vCPUs (Intel Xeon 6975P-C).", "Our DFT code, r²SCAN single point with band energies, 3 runs (2 atoms): from 3 s (7×7×7 k-mesh, bands at 4 k-points) to 5 s (5×5×5 k-mesh, bands at 2 k-points) on 4 vCPUs, summing to 12 s.", "Our DFT code, HSE06 single point (2 atoms, 6×6×6 k-mesh): 4 s on 16 vCPUs (AMD EPYC).", "Our DFT code, r²SCAN DFPT Γ-point phonons, permittivity and Born charges with their ground state (2 atoms, 7×7×7 k-mesh, 10×10×10 k-mesh for the density and further k-points of its own for the field's response): 36 s on 4 vCPUs (AMD EPYC).", "pydefect, finite-size charge corrections, 13 runs: 2 to 3 s each on 4 vCPUs, summing to 29 s.", "Its runs, timed or not, include those on the perfect crystal, and the semilocal search for the defect's structures."]}}